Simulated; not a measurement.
{"formula": "KNaCa2Cl6", "space_group": "R3", "property": "effective masses", "method": {"name": "r²SCAN+rVV10 without spin–orbit coupling or phonons, as the bare bands' conductivity masses, averaged over each edge's carriers at 300 K", "program": "The DFT code and BoltzTraP2 26.3.1", "known_error": "We have no test on bands as narrow as its holes', whose masses depend strongly on the functional, and whose real carriers often hop as small polarons, while in our tests the electrons' masses of 12 semiconductors were 8% off HSE06's."}, "notes": ["A carrier's mass is the harmonic mean over directions.", "The distance to the next band is the least at one k-point, among the states within 0.1 eV of the edge.", "The remaining notes are on the crystal's structure and ground state.", "The gap of a halide in r²SCAN+rVV10 is typically 25 to 35% too narrow, by our tests."], "values": {"electron_mass_mₑ": 0.47, "electron_masses_by_direction_mₑ": {"in the ab plane": 0.45, "along c": 0.5}, "electron_density_of_states_mass_mₑ": 0.46, "effective_density_of_conduction_states_at_300_K_per_cm3": 7.7e+18, "conduction_bottom_at": "Γ", "distance_to_the_next_conduction_band_eV": 0.6, "hole_mass_mₑ": 7.6, "hole_masses_by_direction_mₑ": {"in the ab plane": 8.1, "along c": 6.7}, "hole_density_of_states_mass_mₑ": 12, "effective_density_of_valence_states_at_300_K_per_cm3": 9.9e+20, "valence_top_at": "Γ", "distance_to_the_next_valence_band_eV": 0.0}, "structure": {"cell": {"a": 7.173, "c": 18.578}, "sites": [["K", "3a", 0, 0, 0], ["Na", "3a", 0, 0, 0.4828], ["Ca", "3a", 0, 0, 0.2788], ["Ca", "3a", 0, 0, 0.7851], ["Cl", "9b", 0.0124, 0.3709, 0.5395], ["Cl", "9b", 0.0177, 0.6044, 0.0418]], "relaxed_in": "r²SCAN+rVV10", "starting_structure": "a calculated one from the Alexandria database"}, "ground_state": {"method": "r²SCAN+rVV10", "program": "dft", "energy_above_hull_meV_per_atom": 31, "magnetic_order": "none"}, "run_times": {"this_property": ["r²SCAN+rVV10 single point with band energies (10 atoms, 50 k-points, bands at 40 k-points): 10 s on 4 vCPUs (AMD EPYC).", "r²SCAN+rVV10 single point with band energies, 4 runs (10 atoms, 50 k-points): from 8 s (bands at 270 k-points) to 11 s (bands at 163 k-points) on 16 vCPUs (AMD EPYC), summing to 37 s.", "BoltzTraP2, band interpolation and Boltzmann transport (10 atoms, 9 bands, 453 irreducible k-points): 10 s on 4 vCPUs (Intel Xeon).", "Together these used 11 vCPU-minutes."]}}